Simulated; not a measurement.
{"material": "monolayer GaSe on AuIn₂(111)", "family": "contacts to monolayer semiconductors", "design": {"channel": "GaSe", "contact": "AuIn2", "face": null}, "system": "monolayer GaSe on AuIn₂(111)", "channel": "GaSe", "contact": "AuIn₂", "contact_structure": "fluorite", "contact_face": "(111)", "method": "One unstrained sheet on a slab of the contact, relaxed in r²SCAN+rVV10 by our DFT code, with 0.1 eV of Gaussian smearing, from a structure that the learned potential PET-MAD had chosen and relaxed. The free sheet's HSE06 band edges, with spin–orbit shifts from r²SCAN in VASP, are placed by the electrostatic potential at the sheet's innermost atoms. The values are the cells' weighted mean.", "check_against_measurements": {"summary": "Against published spectra of 18 monolayers on clean conductors (such as those of Bruix et al.), hole barriers were 0.20 eV off (root mean square, and 0.64 at worst), and the change from one channel to another 0.13 eV off, while three monolayer transistors' electron barriers (Xing et al. and Liu et al.) were 0.16 to 0.63 eV under the calculated ones. The change from one contact to another is much less sure: in those spectra it was 0.23 eV off, no better than predicting no change (0.20), and in devices, mostly of thicker flakes that were calculated as one sheet, it was 0.34 eV off against 0.42, a gain that rests on one laboratory's series, with only 5 of 14 large calculated changes measured at half their size or more. One more measured contact gave no result, as its relaxation didn't settle. A later comparison, with one spectrum each of MoSSe, WSSe, PtTe₂, phosphorene, arsenene and PbI₂ (such as that of Sakano et al.), was worse: their hole barriers were 0.38 eV off (0.73 for phosphorene), and a change of channel 0.41 eV, against 0.73 for predicting none. Beyond those, only the dichalcogenides of Mo and W, PtSe₂, InSe and GaSe were compared. The other properties, the metallic compounds and most of the other contacts weren't.", "properties": {"electron barrier": {"bar": "missed, with an error of 0.23 eV in a change of contact in spectra, against 0.20 for predicting no change, though it met the bar in devices and, over all the spectra, for a change of channel", "least_change_taken_as_resolved": "0.45 eV"}, "hole barrier": {"bar": "missed, with an error of 0.23 eV in a change of contact in spectra, against 0.20 for predicting no change, though it met the bar in devices and, over all the spectra, for a change of channel", "least_change_taken_as_resolved": "0.45 eV"}}, "failed": {"a barrier's change between two contacts, against spectra": "an error in a change of 0.23 eV, against a bar of 0.40 and 0.20 for predicting no change, though it beat that against devices"}}, "limits": "This is an ideal, clean and static contact to an undoped sheet, unlike a metal that is evaporated straight onto one. The free sheet's edges are moved rigidly, which leaves out the contact's screening of the gap and the mixing of their states. Barriers read from transistors can be far lower. Only pure Fe, Co and Ni have spin, and no charge density wave is looked for, though a contact's free top layer can relax into one. The sheet can shift one thin slab's work function by up to about 0.3 eV.", "definitions": "The electron barrier is the sheet's conduction edge less the Fermi level, and the hole barrier the Fermi level less its valence edge. The spacing is between the two facing planes of atoms. The work of separation parts the two without letting either relax.", "free_sheet": {"structure": "GaSe type", "lattice_A": [3.75, 3.75], "ionisation_energy_eV": 6.312, "electron_affinity_eV": 3.324}, "values": {"electron_barrier_eV": 0.762, "hole_barrier_eV": 2.226, "work_function_of_slab_underside_eV": 4.211, "vacuum_level_change_on_adding_sheet_eV": -0.111, "rigid_work_of_separation_J_per_m2": 0.295, "spacing_between_outer_planes_A": 3.112}, "cells": [{"contact_thickness": "9 planes", "contact_strains": [-0.0236, -0.0236], "area_A2": 158.34, "weight": 0.5, "values": {"electron_barrier_eV": 0.787, "hole_barrier_eV": 2.201, "work_function_of_slab_underside_eV": 4.237, "vacuum_level_change_on_adding_sheet_eV": -0.113, "rigid_work_of_separation_J_per_m2": 0.289, "spacing_between_outer_planes_A": 3.133}, "largest_force_eV_per_A": 0.004, "structure_from_learned_potential": {"cell_A": [[-3.75, 12.991, 0.0], [-9.376, -9.743, 0.0], [0.0, 0.0, 31.743]], "symbols": ["Ga", "Ga", "Se", "Se", "Ga", "Ga", "Se", "Se", "Ga", "Ga", "Se", "Se", "Ga", "Ga", "Se", "Se", "Ga", "Ga", "Se", "Se", "Ga", "Ga", "Se", "Se", "Ga", "Ga", "Se", "Se", "Ga", "Ga", "Se", "Se", "Ga", "Ga", "Se", "Se", "Ga", "Ga", "Se", "Se", "Ga", "Ga", "Se", "Se", "Ga", "Ga", "Se", "Se", "Ga", "Ga", "Se", "Se", "In", "In", "In", "In", "In", "In", "In", "In", "In", "Au", "Au", "Au", "Au", "Au", "Au", "Au", "Au", "Au", "In", "In", "In", "In", "In", "In", "In", "In", "In", "In", "In", "In", "In", "In", "In", "In", "In", "In", "Au", "Au", "Au", "Au", "Au", "Au", "Au", "Au", "Au", "In", "In", "In", "In", "In", "In", "In", "In", "In", "In", "In", "In", "In", "In", "In", "In", "In", "In", "Au", "Au", "Au", "Au", "Au", "Au", "Au", "Au", "Au", "In", "In", "In", "In", "In", "In", "In", "In", "In"], "positions_A": [[-11.878, 1.237, 23.514], [-11.873, 1.216, 21.059], [-11.88, 3.397, 24.709], [-11.882, 3.41, 19.912], [-13.757, 4.492, 23.559], [-13.762, 4.476, 21.114], [-13.759, 6.66, 24.721], [-13.776, 6.657, 19.937], [-15.643, 7.743, 23.556], [-15.66, 7.75, 21.112], [-15.637, 9.915, 24.702], [-15.64, 9.892, 19.877], [-10.007, 4.483, 23.555], [-9.997, 4.459, 21.106], [-10.007, 6.656, 24.711], [-10.004, 6.65, 19.952], [-11.887, 7.74, 23.554], [-11.903, 7.741, 21.105], [-11.89, 9.905, 24.711], [-11.867, 9.905, 19.924], [-13.762, 10.985, 23.523], [-13.777, 10.989, 21.07], [-13.764, 13.145, 24.704], [-13.734, 13.142, 19.872], [-8.129, 7.742, 23.553], [-8.109, 7.754, 21.105], [-8.122, 9.905, 24.72], [-8.12, 9.918, 19.929], [-10.002, 10.988, 23.566], [-10.002, 11.002, 21.122], [-10.009, 13.149, 24.742], [-9.987, 13.152, 19.933], [-11.881, 14.224, 23.558], [-11.879, 14.206, 21.113], [-11.886, 16.395, 24.727], [-11.869, 16.38, 19.937], [-4.383, 7.744, 23.514], [-4.374, 7.752, 21.06], [-4.372, 9.902, 24.699], [-4.381, 9.912, 19.857], [-6.247, 10.991, 23.544], [-6.227, 10.996, 21.097], [-6.249, 13.149, 24.732], [-6.262, 13.166, 19.926], [-8.132, 14.236, 23.583], [-8.129, 14.235, 21.145], [-8.132, 16.406, 24.743], [-8.141, 16.388, 19.931], [-10.009, 17.48, 23.568], [-9.996, 17.476, 21.125], [-10.0, 19.657, 24.71], [-10.012, 19.633, 19.914], [-2.505, 8.664, 16.984], [-5.635, 5.426, 16.922], [-1.234, 4.339, 16.914], [-8.77, 2.172, 16.925], [-4.374, 1.081, 16.898], [0.009, 0.005, 16.921], [-7.507, -2.183, 16.909], [-6.879, 9.728, 16.93], [-10.004, 6.499, 16.885], [-3.737, 3.618, 15.959], [-6.889, 0.363, 15.958], [-2.496, -0.741, 15.959], [-10.007, -2.876, 15.939], [-5.625, -3.972, 15.934], [-4.988, 7.941, 15.942], [-8.746, -7.221, 15.934], [-8.124, 4.696, 15.942], [-11.259, 1.439, 15.941], [-3.125, 6.135, 14.833], [-6.25, 2.887, 14.833], [-1.875, 1.804, 14.833], [-9.376, -0.361, 14.833], [-5.0, -1.444, 14.833], [-4.375, 10.465, 14.833], [-8.126, -4.691, 14.833], [-7.5, 7.217, 14.833], [-10.626, 3.97, 14.833], [-11.251, 1.444, 13.007], [-5.0, 7.939, 13.007], [-10.001, -2.887, 13.007], [-8.126, 4.691, 13.007], [-3.75, 3.609, 13.007], [-8.751, -7.217, 13.007], [-6.875, 0.361, 13.007], [-2.5, -0.722, 13.007], [-5.625, -3.97, 13.007], [-3.125, 6.135, 11.938], [-6.25, 2.887, 11.938], [-1.875, 1.804, 11.938], [-9.376, -0.361, 11.938], [-5.0, -1.444, 11.938], [-4.375, 10.465, 11.938], [-8.126, -4.691, 11.938], [-7.5, 7.217, 11.938], [-10.626, 3.97, 11.938], [-2.5, 8.661, 10.872], [-5.625, 5.413, 10.872], [-1.25, 4.33, 10.872], [-8.751, 2.165, 10.872], [-4.375, 1.083, 10.872], [0.0, 0.0, 10.872], [-7.5, -2.165, 10.872], [-6.875, 9.743, 10.872], [-10.001, 6.496, 10.872], [-10.626, 3.97, 9.044], [-4.375, 10.465, 9.044], [-9.376, -0.361, 9.044], [-7.5, 7.217, 9.044], [-3.125, 6.135, 9.044], [-8.126, -4.691, 9.044], [-6.25, 2.887, 9.044], [-1.875, 1.804, 9.044], [-5.0, -1.444, 9.044], [-2.5, 8.661, 7.928], [-5.625, 5.413, 7.928], [-1.25, 4.33, 7.928], [-8.751, 2.165, 7.928], [-4.375, 1.083, 7.928], [0.0, 0.0, 7.928], [-7.5, -2.165, 7.928], [-6.875, 9.743, 7.928], [-10.001, 6.496, 7.928], [-11.251, 1.444, 7.0], [-5.0, 7.939, 7.0], [-10.001, -2.887, 7.0], [-8.126, 4.691, 7.0], [-3.75, 3.609, 7.0], [-8.751, -7.217, 7.0], [-6.875, 0.361, 7.0], [-2.5, -0.722, 7.0], [-5.625, -3.97, 7.0]]}, "structure_after_dft": {"cell_A": [[-3.75, 12.991, 0.0], [-9.376, -9.743, 0.0], [0.0, 0.0, 31.743]], "symbols": ["Ga", "Ga", "Se", "Se", "Ga", "Ga", "Se", "Se", "Ga", "Ga", "Se", "Se", "Ga", "Ga", "Se", "Se", "Ga", "Ga", "Se", "Se", "Ga", "Ga", "Se", "Se", "Ga", "Ga", "Se", "Se", "Ga", "Ga", "Se", "Se", "Ga", "Ga", "Se", "Se", "Ga", "Ga", "Se", "Se", "Ga", "Ga", "Se", "Se", "Ga", "Ga", "Se", "Se", "Ga", "Ga", "Se", "Se", "In", "In", "In", "In", "In", "In", "In", "In", "In", "Au", "Au", "Au", "Au", "Au", "Au", "Au", "Au", "Au", "In", "In", "In", "In", "In", "In", "In", "In", "In", "In", "In", "In", "In", "In", "In", "In", "In", "In", "Au", "Au", "Au", "Au", "Au", "Au", "Au", "Au", "Au", "In", "In", "In", "In", "In", "In", "In", "In", "In", "In", "In", "In", "In", "In", "In", "In", "In", "In", "Au", "Au", "Au", "Au", "Au", "Au", "Au", "Au", "Au", "In", "In", "In", "In", "In", "In", "In", "In", "In"], "positions_A": [[-11.878, 1.238, 23.567], [-11.876, 1.227, 21.128], [-11.879, 3.39, 24.759], [-11.875, 3.418, 20.004], [-13.757, 4.485, 23.618], [-13.76, 4.476, 21.188], [-13.766, 6.651, 24.777], [-13.766, 6.65, 20.028], [-15.641, 7.734, 23.61], [-15.653, 7.74, 21.179], [-15.641, 9.91, 24.745], [-15.643, 9.887, 19.965], [-10.001, 4.486, 23.623], [-9.994, 4.473, 21.194], [-10.006, 6.655, 24.778], [-10.009, 6.655, 20.046], [-11.888, 7.734, 23.628], [-11.9, 7.736, 21.199], [-11.898, 9.908, 24.766], [-11.876, 9.893, 20.016], [-13.765, 10.981, 23.577], [-13.778, 10.984, 21.14], [-13.766, 13.143, 24.746], [-13.74, 13.145, 19.964], [-8.133, 7.745, 23.62], [-8.122, 7.756, 21.19], [-8.128, 9.911, 24.773], [-8.138, 9.916, 20.018], [-10.012, 10.989, 23.625], [-10.014, 10.997, 21.197], [-10.012, 13.152, 24.788], [-9.998, 13.15, 20.02], [-11.88, 14.229, 23.61], [-11.881, 14.219, 21.179], [-11.878, 16.393, 24.779], [-11.873, 16.393, 20.022], [-4.384, 7.743, 23.567], [-4.38, 7.751, 21.127], [-4.375, 9.902, 24.738], [-4.388, 9.916, 19.951], [-6.256, 10.991, 23.598], [-6.244, 10.996, 21.165], [-6.254, 13.145, 24.78], [-6.262, 13.165, 20.011], [-8.134, 14.233, 23.632], [-8.133, 14.234, 21.204], [-8.133, 16.401, 24.787], [-8.142, 16.389, 20.017], [-10.005, 17.483, 23.621], [-10.0, 17.483, 21.192], [-9.997, 19.658, 24.76], [-10.024, 19.643, 20.001], [-2.502, 8.663, 16.914], [-5.628, 5.421, 16.873], [-1.246, 4.339, 16.864], [-8.762, 2.162, 16.874], [-4.373, 1.082, 16.871], [0.004, -0.002, 16.873], [-7.504, -2.171, 16.863], [-6.868, 9.736, 16.875], [-10.002, 6.496, 16.841], [-3.746, 3.611, 15.839], [-6.88, 0.364, 15.839], [-2.501, -0.729, 15.836], [-10.004, -2.878, 15.832], [-5.624, -3.969, 15.836], [-4.992, 7.938, 15.83], [-8.752, -7.22, 15.836], [-8.124, 4.691, 15.837], [-11.257, 1.439, 15.831], [-3.125, 6.135, 14.79], [-6.25, 2.887, 14.79], [-1.875, 1.804, 14.79], [-9.376, -0.361, 14.79], [-5.0, -1.444, 14.79], [-4.375, 10.465, 14.79], [-8.126, -4.691, 14.79], [-7.5, 7.217, 14.79], [-10.626, 3.97, 14.79], [-11.251, 1.444, 12.955], [-5.0, 7.939, 12.955], [-10.001, -2.887, 12.955], [-8.126, 4.691, 12.955], [-3.75, 3.609, 12.955], [-8.751, -7.217, 12.955], [-6.875, 0.361, 12.955], [-2.5, -0.722, 12.955], [-5.625, -3.97, 12.955], [-3.125, 6.135, 11.895], [-6.25, 2.887, 11.895], [-1.875, 1.804, 11.895], [-9.376, -0.361, 11.895], [-5.0, -1.444, 11.895], [-4.375, 10.465, 11.895], [-8.126, -4.691, 11.895], [-7.5, 7.217, 11.895], [-10.626, 3.97, 11.895], [-2.5, 8.661, 10.839], [-5.625, 5.413, 10.839], [-1.25, 4.33, 10.839], [-8.751, 2.165, 10.839], [-4.375, 1.083, 10.839], [0.0, 0.0, 10.839], [-7.5, -2.165, 10.839], [-6.875, 9.743, 10.839], [-10.001, 6.496, 10.839], [-10.626, 3.97, 9.006], [-4.375, 10.465, 9.006], [-9.376, -0.361, 9.006], [-7.5, 7.217, 9.006], [-3.125, 6.135, 9.006], [-8.126, -4.691, 9.006], [-6.25, 2.887, 9.006], [-1.875, 1.804, 9.006], [-5.0, -1.444, 9.006], [-2.5, 8.661, 7.958], [-5.625, 5.413, 7.958], [-1.25, 4.33, 7.958], [-8.751, 2.165, 7.958], [-4.375, 1.083, 7.958], [0.0, 0.0, 7.958], [-7.5, -2.165, 7.958], [-6.875, 9.743, 7.958], [-10.001, 6.496, 7.958], [-11.251, 1.444, 6.907], [-5.0, 7.939, 6.907], [-10.001, -2.887, 6.907], [-8.126, 4.691, 6.907], [-3.75, 3.609, 6.907], [-8.751, -7.217, 6.907], [-6.875, 0.361, 6.907], [-2.5, -0.722, 6.907], [-5.625, -3.97, 6.907]]}}, {"contact_thickness": "12 planes", "contact_strains": [-0.0236, -0.0236], "area_A2": 158.34, "weight": 0.5, "values": {"electron_barrier_eV": 0.736, "hole_barrier_eV": 2.252, "work_function_of_slab_underside_eV": 4.185, "vacuum_level_change_on_adding_sheet_eV": -0.108, "rigid_work_of_separation_J_per_m2": 0.3, "spacing_between_outer_planes_A": 3.09}, "largest_force_eV_per_A": 0.006, "structure_from_learned_potential": {"cell_A": [[-3.75, 12.991, 0.0], [-9.376, -9.743, 0.0], [0.0, 0.0, 35.683]], "symbols": ["Ga", "Ga", "Se", "Se", "Ga", "Ga", "Se", "Se", "Ga", "Ga", "Se", "Se", "Ga", "Ga", "Se", "Se", "Ga", "Ga", "Se", "Se", "Ga", "Ga", "Se", "Se", "Ga", "Ga", "Se", "Se", "Ga", "Ga", "Se", "Se", "Ga", "Ga", "Se", "Se", "Ga", "Ga", "Se", "Se", "Ga", "Ga", "Se", "Se", "Ga", "Ga", "Se", "Se", "Ga", "Ga", "Se", "Se", "In", "In", "In", "In", "In", "In", "In", "In", "In", "Au", "Au", "Au", "Au", "Au", "Au", "Au", "Au", "Au", "In", "In", "In", "In", "In", "In", "In", "In", "In", "In", "In", "In", "In", "In", "In", "In", "In", "In", "Au", "Au", "Au", "Au", "Au", "Au", "Au", "Au", "Au", "In", "In", "In", "In", "In", "In", "In", "In", "In", "In", "In", "In", "In", "In", "In", "In", "In", "In", "Au", "Au", "Au", "Au", "Au", "Au", "Au", "Au", "Au", "In", "In", "In", "In", "In", "In", "In", "In", "In", "In", "In", "In", "In", "In", "In", "In", "In", "In", "Au", "Au", "Au", "Au", "Au", "Au", "Au", "Au", "Au", "In", "In", "In", "In", "In", "In", "In", "In", "In"], "positions_A": [[-11.876, 1.219, 27.44], [-11.87, 1.197, 24.984], [-11.879, 3.376, 28.64], [-11.88, 3.394, 23.844], [-13.757, 4.475, 27.495], [-13.761, 4.457, 25.05], [-13.759, 6.643, 28.657], [-13.775, 6.638, 23.872], [-15.644, 7.724, 27.492], [-15.661, 7.73, 25.045], [-15.638, 9.899, 28.63], [-15.64, 9.869, 23.801], [-10.006, 4.466, 27.49], [-9.995, 4.44, 25.042], [-10.007, 6.637, 28.649], [-10.003, 6.631, 23.886], [-11.886, 7.721, 27.49], [-11.903, 7.722, 25.041], [-11.892, 9.888, 28.644], [-11.863, 9.884, 23.857], [-13.762, 10.965, 27.449], [-13.778, 10.968, 24.994], [-13.766, 13.124, 28.632], [-13.73, 13.123, 23.8], [-8.13, 7.724, 27.487], [-8.109, 7.737, 25.04], [-8.12, 9.887, 28.656], [-8.12, 9.899, 23.864], [-10.002, 10.97, 27.504], [-10.001, 10.983, 25.06], [-10.01, 13.13, 28.682], [-9.984, 13.133, 23.872], [-11.879, 14.206, 27.494], [-11.877, 14.185, 25.048], [-11.886, 16.376, 28.664], [-11.868, 16.36, 23.873], [-4.383, 7.726, 27.44], [-4.372, 7.733, 24.984], [-4.37, 9.884, 28.624], [-4.381, 9.895, 23.787], [-6.247, 10.974, 27.478], [-6.226, 10.979, 25.03], [-6.247, 13.13, 28.671], [-6.262, 13.15, 23.864], [-8.131, 14.218, 27.526], [-8.128, 14.216, 25.088], [-8.132, 16.389, 28.683], [-8.142, 16.367, 23.869], [-10.009, 17.461, 27.506], [-9.995, 17.456, 25.063], [-9.998, 19.641, 28.642], [-10.015, 19.612, 23.847], [-2.504, 8.665, 20.924], [-5.635, 5.425, 20.864], [-1.235, 4.341, 20.857], [-8.77, 2.172, 20.868], [-4.375, 1.082, 20.842], [0.008, 0.006, 20.861], [-7.506, -2.181, 20.851], [-6.878, 9.728, 20.871], [-10.004, 6.499, 20.825], [-3.737, 3.618, 19.904], [-6.889, 0.365, 19.902], [-2.497, -0.74, 19.903], [-10.006, -2.874, 19.882], [-5.626, -3.971, 19.877], [-4.988, 7.94, 19.885], [-8.747, -7.22, 19.878], [-8.123, 4.696, 19.885], [-11.259, 1.44, 19.883], [-3.125, 6.135, 18.779], [-6.25, 2.887, 18.779], [-1.875, 1.804, 18.779], [-9.376, -0.361, 18.779], [-5.0, -1.444, 18.779], [-4.375, 10.465, 18.779], [-8.126, -4.691, 18.779], [-7.5, 7.217, 18.779], [-10.626, 3.97, 18.779], [-11.251, 1.444, 16.942], [-5.0, 7.939, 16.942], [-10.001, -2.887, 16.942], [-8.126, 4.691, 16.942], [-3.75, 3.609, 16.942], [-8.751, -7.217, 16.942], [-6.875, 0.361, 16.942], [-2.5, -0.722, 16.942], [-5.625, -3.97, 16.942], [-3.125, 6.135, 15.887], [-6.25, 2.887, 15.887], [-1.875, 1.804, 15.887], [-9.376, -0.361, 15.887], [-5.0, -1.444, 15.887], [-4.375, 10.465, 15.887], [-8.126, -4.691, 15.887], [-7.5, 7.217, 15.887], [-10.626, 3.97, 15.887], [-2.5, 8.661, 14.821], [-5.625, 5.413, 14.821], [-1.25, 4.33, 14.821], [-8.751, 2.165, 14.821], [-4.375, 1.083, 14.821], [0.0, 0.0, 14.821], [-7.5, -2.165, 14.821], [-6.875, 9.743, 14.821], [-10.001, 6.496, 14.821], [-10.626, 3.97, 13.004], [-4.375, 10.465, 13.004], [-9.376, -0.361, 13.004], [-7.5, 7.217, 13.004], [-3.125, 6.135, 13.004], [-8.126, -4.691, 13.004], [-6.25, 2.887, 13.004], [-1.875, 1.804, 13.004], [-5.0, -1.444, 13.004], [-2.5, 8.661, 11.941], [-5.625, 5.413, 11.941], [-1.25, 4.33, 11.941], [-8.751, 2.165, 11.941], [-4.375, 1.083, 11.941], [0.0, 0.0, 11.941], [-7.5, -2.165, 11.941], [-6.875, 9.743, 11.941], [-10.001, 6.496, 11.941], [-11.251, 1.444, 10.881], [-5.0, 7.939, 10.881], [-10.001, -2.887, 10.881], [-8.126, 4.691, 10.881], [-3.75, 3.609, 10.881], [-8.751, -7.217, 10.881], [-6.875, 0.361, 10.881], [-2.5, -0.722, 10.881], [-5.625, -3.97, 10.881], [-6.25, -6.496, 9.048], [0.0, 0.0, 9.048], [-8.751, 2.165, 9.048], [-3.125, -3.248, 9.048], [-2.5, 8.661, 9.048], [-7.5, -2.165, 9.048], [-5.625, 5.413, 9.048], [-1.25, 4.33, 9.048], [-4.375, 1.083, 9.048], [-11.251, 1.444, 7.929], [-5.0, 7.939, 7.929], [-10.001, -2.887, 7.929], [-8.126, 4.691, 7.929], [-3.75, 3.609, 7.929], [-8.751, -7.217, 7.929], [-6.875, 0.361, 7.929], [-2.5, -0.722, 7.929], [-5.625, -3.97, 7.929], [-10.626, 3.97, 7.0], [-4.375, 10.465, 7.0], [-9.376, -0.361, 7.0], [-7.5, 7.217, 7.0], [-3.125, 6.135, 7.0], [-8.126, -4.691, 7.0], [-6.25, 2.887, 7.0], [-1.875, 1.804, 7.0], [-5.0, -1.444, 7.0]]}, "structure_after_dft": {"cell_A": [[-3.75, 12.991, 0.0], [-9.376, -9.743, 0.0], [0.0, 0.0, 35.683]], "symbols": ["Ga", "Ga", "Se", "Se", "Ga", "Ga", "Se", "Se", "Ga", "Ga", "Se", "Se", "Ga", "Ga", "Se", "Se", "Ga", "Ga", "Se", "Se", "Ga", "Ga", "Se", "Se", "Ga", "Ga", "Se", "Se", "Ga", "Ga", "Se", "Se", "Ga", "Ga", "Se", "Se", "Ga", "Ga", "Se", "Se", "Ga", "Ga", "Se", "Se", "Ga", "Ga", "Se", "Se", "Ga", "Ga", "Se", "Se", "In", "In", "In", "In", "In", "In", "In", "In", "In", "Au", "Au", "Au", "Au", "Au", "Au", "Au", "Au", "Au", "In", "In", "In", "In", "In", "In", "In", "In", "In", "In", "In", "In", "In", "In", "In", "In", "In", "In", "Au", "Au", "Au", "Au", "Au", "Au", "Au", "Au", "Au", "In", "In", "In", "In", "In", "In", "In", "In", "In", "In", "In", "In", "In", "In", "In", "In", "In", "In", "Au", "Au", "Au", "Au", "Au", "Au", "Au", "Au", "Au", "In", "In", "In", "In", "In", "In", "In", "In", "In", "In", "In", "In", "In", "In", "In", "In", "In", "In", "Au", "Au", "Au", "Au", "Au", "Au", "Au", "Au", "Au", "In", "In", "In", "In", "In", "In", "In", "In", "In"], "positions_A": [[-11.876, 1.219, 27.467], [-11.874, 1.207, 25.027], [-11.877, 3.371, 28.661], [-11.874, 3.401, 23.904], [-13.756, 4.466, 27.522], [-13.759, 4.458, 25.092], [-13.766, 6.632, 28.68], [-13.766, 6.632, 23.928], [-15.64, 7.715, 27.512], [-15.653, 7.723, 25.081], [-15.641, 9.892, 28.645], [-15.642, 9.868, 23.862], [-9.998, 4.469, 27.526], [-9.993, 4.454, 25.096], [-10.005, 6.637, 28.682], [-10.007, 6.636, 23.946], [-11.887, 7.714, 27.53], [-11.9, 7.717, 25.101], [-11.899, 9.888, 28.667], [-11.873, 9.875, 23.916], [-13.765, 10.962, 27.476], [-13.777, 10.966, 25.038], [-13.765, 13.124, 28.646], [-13.738, 13.127, 23.86], [-8.134, 7.728, 27.523], [-8.121, 7.738, 25.092], [-8.127, 9.894, 28.676], [-8.136, 9.898, 23.92], [-10.012, 10.97, 27.529], [-10.012, 10.979, 25.1], [-10.011, 13.133, 28.692], [-9.996, 13.131, 23.921], [-11.878, 14.21, 27.513], [-11.88, 14.198, 25.081], [-11.876, 16.374, 28.682], [-11.871, 16.374, 23.923], [-4.383, 7.726, 27.467], [-4.378, 7.734, 25.026], [-4.372, 9.884, 28.639], [-4.388, 9.898, 23.849], [-6.255, 10.973, 27.501], [-6.242, 10.979, 25.068], [-6.253, 13.127, 28.684], [-6.261, 13.148, 23.913], [-8.132, 14.215, 27.536], [-8.132, 14.216, 25.108], [-8.132, 16.383, 28.691], [-8.142, 16.37, 23.918], [-10.004, 17.465, 27.525], [-9.998, 17.465, 25.095], [-9.996, 19.641, 28.661], [-10.023, 19.624, 23.902], [-2.501, 8.663, 20.863], [-5.626, 5.422, 20.815], [-1.246, 4.34, 20.806], [-8.762, 2.162, 20.816], [-4.373, 1.081, 20.819], [0.005, -0.004, 20.814], [-7.506, -2.17, 20.804], [-6.867, 9.736, 20.817], [-10.001, 6.496, 20.776], [-3.745, 3.609, 19.781], [-6.879, 0.365, 19.78], [-2.502, -0.729, 19.779], [-10.004, -2.878, 19.775], [-5.624, -3.968, 19.777], [-4.99, 7.938, 19.774], [-8.753, -7.22, 19.777], [-8.123, 4.691, 19.778], [-11.257, 1.439, 19.773], [-3.125, 6.135, 18.726], [-6.25, 2.887, 18.726], [-1.875, 1.804, 18.726], [-9.376, -0.361, 18.726], [-5.0, -1.444, 18.726], [-4.375, 10.465, 18.726], [-8.126, -4.691, 18.726], [-7.5, 7.217, 18.726], [-10.626, 3.97, 18.726], [-11.251, 1.444, 16.898], [-5.0, 7.939, 16.898], [-10.001, -2.887, 16.898], [-8.126, 4.691, 16.898], [-3.75, 3.609, 16.898], [-8.751, -7.217, 16.898], [-6.875, 0.361, 16.898], [-2.5, -0.722, 16.898], [-5.625, -3.97, 16.898], [-3.125, 6.135, 15.848], [-6.25, 2.887, 15.848], [-1.875, 1.804, 15.848], [-9.376, -0.361, 15.848], [-5.0, -1.444, 15.848], [-4.375, 10.465, 15.848], [-8.126, -4.691, 15.848], [-7.5, 7.217, 15.848], [-10.626, 3.97, 15.848], [-2.5, 8.661, 14.823], [-5.625, 5.413, 14.823], [-1.25, 4.33, 14.823], [-8.751, 2.165, 14.823], [-4.375, 1.083, 14.823], [0.0, 0.0, 14.823], [-7.5, -2.165, 14.823], [-6.875, 9.743, 14.823], [-10.001, 6.496, 14.823], [-10.626, 3.97, 12.979], [-4.375, 10.465, 12.979], [-9.376, -0.361, 12.979], [-7.5, 7.217, 12.979], [-3.125, 6.135, 12.979], [-8.126, -4.691, 12.979], [-6.25, 2.887, 12.979], [-1.875, 1.804, 12.979], [-5.0, -1.444, 12.979], [-2.5, 8.661, 11.953], [-5.625, 5.413, 11.953], [-1.25, 4.33, 11.953], [-8.751, 2.165, 11.953], [-4.375, 1.083, 11.953], [0.0, 0.0, 11.953], [-7.5, -2.165, 11.953], [-6.875, 9.743, 11.953], [-10.001, 6.496, 11.953], [-11.251, 1.444, 10.898], [-5.0, 7.939, 10.898], [-10.001, -2.887, 10.898], [-8.126, 4.691, 10.898], [-3.75, 3.609, 10.898], [-8.751, -7.217, 10.898], [-6.875, 0.361, 10.898], [-2.5, -0.722, 10.898], [-5.625, -3.97, 10.898], [-6.25, -6.496, 9.08], [0.0, 0.0, 9.08], [-8.751, 2.165, 9.08], [-3.125, -3.248, 9.08], [-2.5, 8.661, 9.08], [-7.5, -2.165, 9.08], [-5.625, 5.413, 9.08], [-1.25, 4.33, 9.08], [-4.375, 1.083, 9.08], [-11.251, 1.444, 8.019], [-5.0, 7.939, 8.019], [-10.001, -2.887, 8.019], [-8.126, 4.691, 8.019], [-3.75, 3.609, 8.019], [-8.751, -7.217, 8.019], [-6.875, 0.361, 8.019], [-2.5, -0.722, 8.019], [-5.625, -3.97, 8.019], [-10.626, 3.97, 6.963], [-4.375, 10.465, 6.963], [-9.376, -0.361, 6.963], [-7.5, 7.217, 6.963], [-3.125, 6.135, 6.963], [-8.126, -4.691, 6.963], [-6.25, 2.887, 6.963], [-1.875, 1.804, 6.963], [-5.0, -1.444, 6.963]]}}], "run_times": ["starting structure from the learned potential PET-MAD, 2 runs (133 to 160 atoms): 46 to 54 s each on 16 vCPUs (AMD EPYC).", "r²SCAN+rVV10 relaxation in our DFT code, 2 runs (133 to 160 atoms): 1,836 to 2,131 s each on 60 vCPUs (AMD EPYC).", "r²SCAN+rVV10 single point in our DFT code, 2 runs (133 to 160 atoms): 500 to 652 s each on 60 vCPUs (Intel Xeon).", "r²SCAN+rVV10 single points on the whole and its two parts in our DFT code, 2 runs (133 to 160 atoms): 386 to 456 s each on 60 vCPUs (AMD EPYC)."]}